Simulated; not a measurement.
{"formula": "PdSe2", "space_group": "P-3m1", "property": "band gap", "method": {"name": "HSE06, without phonons or spin–orbit coupling", "program": "dft", "known_error": "In our tests HSE06 closed several narrow gaps, of up to 0.3 eV, and an optical one of 0.75 eV. A zero can also be false where the real crystal has a lower symmetry."}, "notes": ["The calculation keeps the crystal's symmetry, so it could miss a gap that needs orbitals or charges to order, or atoms to pair."], "structure": {"cell": {"a": 3.75, "c": 4.896}, "sites": [["Pd", "1a", 0, 0, 0], ["Se", "2d", "1/3", "2/3", 0.2646]], "relaxed_in": "r²SCAN+rVV10", "starting_structure": "a calculated one from the Alexandria database"}, "values": {"band_gap_eV": 0.0}, "measured": ["Measured on PdSe2 (distorted pyrite-type orthorhombic, Pbca): band gap 0.4 eV.", "Measured on PdSe2 (layered pentagonal, Pbca): band gap 0.5 eV (optical transmission and reflection).", "Measured on PdSe2 (layered pentagonal, Pbca): band gap 0.49 eV (300 K, photoconductor spectral response)."], "ground_state": {"method": "r²SCAN+rVV10", "program": "dft", "energy_above_hull_meV_per_atom": 0, "band_gap_eV": 0.0, "magnetic_order": "none"}, "run_times": {"this_property": ["HSE06 single point with band energies (3 atoms, 288 k-points, bands at 7 k-points): 16 s on 16 vCPUs (AMD EPYC).", "HSE06 single point (3 atoms, 288 k-points): 7 s on 16 vCPUs (AMD EPYC).", "Together these used 6.1 vCPU-minutes."]}}